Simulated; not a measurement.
{"formula": "VPd3Au2", "space_group": "C2/m", "property": "magnetic ground state among collinear orders", "method": {"name": "r²SCAN", "program": "dft", "known_error": "On metals of V to Ni other than oxides and halides in our tests, it told rightly whether a magnet has a net moment or is an antiferromagnet in 82 of 96, made strong magnets' net moments 14% too large on average, and gave moments to 13 of 22 that have no magnetic order. Its competing phases and elements may have used any of our builds. Put on one zero, their energies agreed within 0.13 meV per atom in nine of ten, but about one magnetic run in fifty ended in another state."}, "notes": ["The moments are spins alone, and a site's is that within a sphere whose radius is about 0.4 of its atom's shortest bond.", "The values with spin–orbit coupling rest on a further run, with no atom moved and the spins started along c. All the others leave it out.", "Plain r²SCAN's moments in the antiferromagnetic metals that we tested were about right where the measured ones are large, but 1 to 2 μB too high where those are about 2 μB or less. Plain r²SCAN also gives moments, small or large, to many metals that have no magnetic order."], "caution": "Some of these results are doubtful; see the notes after them.", "structure": {"cell": {"a": 4.926, "b": 8.484, "c": 9.141, "beta": 99.79}, "sites": [["V", "4g", 0, 0.3355, 0], ["Pd", "4i", 0.2607, 0, 0.761], ["Pd", "8j", 0.2473, 0.3292, 0.7645], ["Au", "2a", 0, 0, 0], ["Au", "2d", 0, 0.5, 0.5], ["Au", "4h", 0, 0.1667, 0.5]], "relaxed_in": "r²SCAN", "starting_structure": "a calculated one from the Alexandria database"}, "values": {"magnetic_order": "antiferromagnetic", "kind_of_order_is_decided_in_this_method": true, "net_moment_μB_per_formula_unit": 0.0, "site_moments_μB": {"V": [1.88, -1.88]}, "with_spin_orbit": {"sizes_of_spin_moments_μB": {"V": 1.86}}, "without_it_on_the_same_k_points": {"sizes_of_spin_moments_μB": {"V": 1.87}}, "list_of_orders": [{"order": "the ground state's order (spins opposed in 1/3 of the V–V pairs at 2.84 Å and all at 9.12 Å)", "energy_meV_per_magnetic_atom": -15.7}, {"order": "spins opposed in 1/3 of the V–V pairs at 2.84 Å and none at 9.12 Å", "energy_meV_per_magnetic_atom": -7.8}, {"order": "spins opposed in 2/3 of the V–V pairs at 2.84 Å and all at 9.12 Å", "energy_meV_per_magnetic_atom": -5.8}, {"order": "spins opposed in 2/3 of the V–V pairs at 2.84 Å and none at 9.12 Å", "energy_meV_per_magnetic_atom": -4.9}, {"order": "parallel spins", "energy_meV_per_magnetic_atom": 0}, {"order": "spins opposed in all of the V–V pairs at 2.84 Å and none at 9.12 Å", "energy_meV_per_magnetic_atom": 32}]}, "ground_state": {"method": "r²SCAN", "program": "dft", "energy_above_hull_meV_per_atom": 49}, "notes_on_the_results": {"notes": ["By their coarse meshes of k-points, the list's energies can be several meV off.", "The crystal lies 49 meV per atom above another structure of this formula, one from Alexandria in space group Cmmm.", "Spins are opposed in all of the V–V pairs at 2.79 Å and in none at 2.86 Å.", "This is the lowest state found from 13 collinear starts. The list's distances and energies, per V, are from rougher runs with fewer k-points, on the structure relaxed from parallel spins. With the two compared states relaxed and with the full k-points, this state lies 25 meV per V below parallel spins. The list leaves out further states, from 0.0 up."]}}